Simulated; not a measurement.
{"formula": "La2Pt3Ga", "space_group": "Fmmm", "property": "electric field gradients and quadrupole couplings", "method": {"name": "r²SCAN", "program": "dft", "known_error": "These runs use's own PAW data, which differ from the ground state's."}, "notes": ["The gradients are for atoms at rest. Vzz is the tensor's principal value of largest size. A coupling is the size of eQVzz/h, for the isotope's tabulated quadrupole moment Q (Stone, IAEA, INDC(NDS)-0833, 2021). A site's number counts its element's sites in the structure's order.", "Spin–orbit coupling is left out, which can move the gradients at and beside Pt. In our tests it moved some heavy elements' by next to nothing, and Bi's in Bi₂Se₃ by over half."], "caution": "Some of these results are doubtful; see the notes after them.", "structure": {"cell": {"a": 7.951, "b": 9.053, "c": 15.186}, "sites": [["La", "8f", 0.25, 0.25, 0.25], ["La", "8g", 0.2443, 0, 0], ["Pt", "8i", 0, 0, 0.1689], ["Pt", "16m", 0, 0.2367, 0.4124], ["Ga", "8i", 0, 0, 0.3319]], "relaxed_in": "r²SCAN", "starting_structure": "a calculated one from the Alexandria database"}, "values": {"sites": {"La1": {"Vzz_1e21_V_per_m2": -5.15, "asymmetry": 0.73, "isotope": "139La", "quadrupole_coupling_size_MHz": 25.6, "highest_NQR_line_MHz": 5.18}, "La2": {"Vzz_1e21_V_per_m2": -4.69, "asymmetry": 0.34, "isotope": "139La", "quadrupole_coupling_size_MHz": 23.4, "highest_NQR_line_MHz": 4.95}, "Pt1": {"Vzz_1e21_V_per_m2": 26.8, "asymmetry": 0.04, "Vzz_axis": "along a"}, "Pt2": {"Vzz_1e21_V_per_m2": 31.8, "asymmetry": 0.32, "Vzz_axis": "along a"}, "Ga": {"Vzz_1e21_V_per_m2": 13.7, "asymmetry": 0.12, "isotope": "69Ga", "quadrupole_coupling_size_MHz": 56.8, "highest_NQR_line_MHz": 28.5}}}, "ground_state": {"method": "r²SCAN", "program": "dft", "energy_above_hull_meV_per_atom": 41, "magnetic_order": "none"}, "notes_on_the_results": {"notes": ["By Löwdin's projections in the DFT code, Pt1's d orbitals hold 9.03 electrons, and dxy + dx²−y² − (dxz + dyz)/2 − dz² is −0.08, with z along the axis of Vzz; Pt2's d orbitals hold 9.04 electrons, and dxy + dx²−y² − (dxz + dyz)/2 − dz² is −0.09, with z along the axis of Vzz. These counts move charge from anions to cations, so they compare only between sites with like neighbours, and to about 0.03 electron. A positive imbalance makes Vzz more positive, but uneven p orbitals, which aren't counted, often outweigh it.", "The gradient at Pt1 and Pt2 is what is left of large parts that cancel.", "At La1, La2 and Ga, a coarser mesh of k-points may change the gradient by up to a quarter, or by 0.04 × 10²¹ V/m² where it is small.", "We haven't compared a gradient at Pt1 and Pt2 with measurement, so the known error doesn't cover it."]}, "run_times": {"this_property": ["r²SCAN single point with electric field gradients (12 atoms, 720 k-points): 1.7 min on 4 vCPUs (Intel Xeon).", "r²SCAN single point with electric field gradients on a coarser k-mesh as a check (12 atoms, 360 k-points): 74 s on 4 vCPUs (Intel Xeon).", "r²SCAN single point (12 atoms, 360 k-points): 21 s on 16 vCPUs (AMD EPYC).", "Together these used 17 vCPU-minutes."]}}